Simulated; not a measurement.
{"formula": "NaSmS2", "space_group": "R-3m", "property": "electronic permittivity and Born charges", "method": {"name": "HSE06 perturbation theory, with the ions held, on the structure from r²SCAN", "program": "our DFT code", "known_error": "In our tests of HSE06 on 19 crystals without moments, the electronic permittivity was typically 2% from the measured one, and at worst 35% too low, but no tested crystal had 4f in the core."}, "notes": ["The indices and the reflectance, at normal incidence, hold well below the gap and above the vibrations, and the polarisability is by Clausius and Mossotti's relation. A single permittivity is a mean over directions, and the single index and the reflectance follow from the mean electronic permittivity. The principal indices are listed lowest first, and the birefringence is their spread.", "Tensors have x along a and y in the plane of a and b, and a Born tensor is that of the atom at its site's listed position, with a row for each direction of the field.", "The structure's stability wasn't tested in HSE06.", "The remaining notes are on the crystal's structure and ground state.", "Sm is calculated as trivalent, with its 4f electrons held in the core, so their moment and levels are left out. Its PAW file is pslibrary's, regenerated with an added f projector that was set by agreement with VASP.", "Sm's empty 4f level may really lie below the conduction band, and narrow the gap.", "The gap in r²SCAN is usually too narrow, unless a real 4f level lies inside it."], "caution": "The crystal's structure or ground state is in some doubt; see the notes after the results.", "values": {"electronic_permittivity": 4.73, "refractive_index": 2.18, "principal_refractive_indices": [2.003, 2.257, 2.257], "birefringence": 0.255, "reflectance_below_the_gap": 0.137, "electronic_polarisability_Å3_per_formula_unit": 12.6, "electronic_permittivity_tensor": [[5.09, 0, 0], [0, 5.09, 0], [0, 0, 4.01]], "born_charges_e": [{"site": "Na", "mean": 1.27, "tensor": [[1.1, 0, 0], [0, 1.1, 0], [0, 0, 1.61]]}, {"site": "Sm", "mean": 3.59, "tensor": [[4.31, 0, 0], [0, 4.31, 0], [0, 0, 2.15]]}, {"site": "S", "mean": -2.43, "tensor": [[-2.7, 0, 0], [0, -2.7, 0], [0, 0, -1.88]]}]}, "structure": {"cell": {"a": 4.063, "c": 19.901}, "sites": [["Na", "3a", 0, 0, 0], ["Sm", "3b", 0, 0, 0.5], ["S", "6c", 0, 0, 0.2443]], "relaxed_in": "r²SCAN", "starting_structure": "a calculated one from the Materials Project"}, "ground_state": {"method": "r²SCAN", "program": "our DFT code", "energy_above_hull_meV_per_atom": 0, "magnetic_order_without_4f_moments": "none"}, "notes_on_the_results": {"notes": ["The field's first k-mesh was too coarse, so HSE06's response is from a finer one.", "The remaining notes are on the crystal's structure and ground state.", "Learned potentials relaxed some other structures of this formula and put them higher, and DFT didn't calculate them, so one may still be lower."]}, "run_times": {"this_property": ["Our DFT code, HSE06 single point (4 atoms, 36 k-points): 8 s on 16 vCPUs (AMD EPYC).", "Our DFT code, HSE06 DFPT permittivity and Born charges with their ground state (4 atoms, 36 k-points): 71 s on 16 vCPUs (AMD EPYC).", "Our DFT code, HSE06 DFPT permittivity and Born charges with their ground state (4 atoms, 108 k-points, 144-point k-mesh for the field's response in a reduced basis, 400-point k-mesh for the sum of the electric susceptibility, 3×3×3 k-mesh for the exact exchange in that response): 2.6 min on 32 vCPUs (AMD EPYC).", "Together these used 1.7 vCPU-hours."]}}